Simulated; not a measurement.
{"formula": "La3GaO6", "space_group": "Cmc2_1", "property": "point defect", "of": {"defect": "Dy on La's site", "site": ["La", "8b", 0.1937, 0.3929, 0.0375]}, "method": {"name": "r²SCAN supercell at one k-point, searched from several starting structures in PBEsol, corrected for its size, and set against HSE06's band edges, with the 4f electrons of Dy held in the core, as many as Dy³⁺ has", "program": "VASP 6.6.1, with our DFT code for the band edges and the permittivity, and pydefect 0.10.1 for the correction", "known_error": "This sort of defect wasn't checked systematically, but donors' levels deeper than 0.1 eV were 0.4 eV from measured ones on average, and anion vacancies' 0.6 eV; any level at which the 4f shell of Dy gains or loses an electron is missing, and so is any charge that needs one, and localised holes were up to 0.8 eV too deep; formation energies were 0.5 eV off for Schottky and Frenkel pairs, nearly all in halides, and a like calculation of neutral oxygen vacancies was 0.8 eV off."}, "notes": ["The remaining notes are on the crystal's structure and ground state.", "The gap in r²SCAN is typically 20 to 30% too narrow, by our tests."], "caution": "Some of these results are doubtful; see the notes after them.", "values": {"host_band_gap_eV": 5.48, "stable_charges": [2, 1, 0], "further_charges_may_be_stable": true, "transition_levels": [{"charges": "+2/+1", "above_valence_band_eV": 0.71, "below_conduction_band_eV": 4.77}, {"charges": "+1/0", "above_valence_band_eV": 0.8, "below_conduction_band_eV": 4.68, "kind": "hole localised at the defect"}], "formation_energy_with_fermi_level_at_valence_band_top_eV": {"+2": -1.14, "+1": -0.43, "0": 0.37}, "formation_energy_with_fermi_level_in_mid_gap_eV": 0.37, "growth_for_these_energies": {"favours_the_defect": "most", "chemical_potentials_from_elements_at_0_K_eV": {"Dy": -4.16, "La": -3.65}, "in_equilibrium_with": ["solid La₄Ga₂O₉ from the Materials Project", "solid Dy₂O₃ from the Materials Project"]}, "unpaired_electrons_outside_4f_shells": {"+2": 0, "+1": 1, "0": 0}}, "structure": {"cell": {"a": 9.404, "b": 11.829, "c": 5.684}, "sites": [["La", "4a", 0, 0.1053, 0], ["La", "8b", 0.1937, 0.3929, 0.0375], ["Ga", "4a", 0, 0.3085, 0.5752], ["O", "4a", 0, 0.286, 0.2537], ["O", "4a", 0, 0.4547, 0.6992], ["O", "8b", 0.1516, 0.2402, 0.7365], ["O", "8b", 0.159, 0.0114, 0.2719]], "relaxed_in": "r²SCAN", "starting_structure": "a calculated one from the Materials Project"}, "ground_state": {"method": "r²SCAN", "program": "our DFT code", "energy_above_hull_meV_per_atom": 0, "magnetic_order": "none"}, "notes_on_the_results": {"notes": ["Charges from +2 to −2 were calculated, in a supercell of 60 atoms whose images lie 9.5 Å apart. There, at one mean-value k-point, away from Γ, VASP relaxed 18 defect structures with PBEsol, and then, with r²SCAN, the best at each charge that the defect held. A relaxation stops, often at its first step in the second functional, once it is predicted to gain under 4 meV more in the first or 8 meV in the second, and that gain is counted. One that runs out of steps may have up to 50 meV left. The size correction (after Kumagai and Oba) uses a static permittivity of 16.4 to 18.5 by axis. Of two sites it is on the one that is lowest at a charge of 0, by 0.03 eV in PBEsol. Its other charges were started only there, and on another site its levels may differ.", "Aligned by the mean electrostatic potential, HSE06's valence-band top lies 0.68 eV below r²SCAN's, and its conduction-band bottom 0.35 eV above r²SCAN's, whose gap is 4.45 eV with the supercell's settings. Unless it is said below, a deep level stays put while those edges move, so its depth changes by that edge's shift.", "At the level (+1/0) the hole is localised on a pair of O that were 2.78 Å apart. Its energy is taken from the orbital that it empties, in the distorted cell with that orbital filled, since r²SCAN would spread it out, and moves with the valence-band top from r²SCAN to HSE06.", "At a charge of 0, it has 7 O at 2.22 to 2.74 Å, where La had 7 O at 2.34 to 2.75 Å. At a charge of +2, it has 7 O at 2.23 to 2.79 Å, where La had 7 O at 2.34 to 2.75 Å, and lies 0.3 Å off the site, and one O atom has moved 0.8 Å off its site, and two O have formed a bond of 1.52 Å. At a charge of −2, it has 7 O at 2.25 to 2.85 Å, where La had 7 O at 2.34 to 2.75 Å, and one O atom has moved 0.7 Å off its site. At a charge of +1 the defect has the localised hole. It is shared by two O, which close from 2.78 to 2.42 Å and hold 44% and 36% of its orbital.", "The following capture's numbers are only for information, and aren't settled, since the energy of one of its two charges isn't. At a charge of −2 the defect can capture a hole from the valence-band top, which frees 4.22 eV. The atoms then move, by 4.9 amu^½ Å in mass-weighted distance, and give 1.41 eV to phonons, so the emission peaks at 2.81 eV. Of that relaxation, 0.25 eV is the correction for the cell's size, mostly for the ions' polarisation beyond it. The motion and its forces are only those within the cell. By the forces that set off that motion, the phonons' mean energy is 43 meV, and so the Huang–Rhys factor is 33. That makes the band 0.58 eV wide at half its height in the cold, and 0.70 eV at 300 K. The two states' parabolas cross 1.4 eV up, which is the classical barrier to capture without light. Any error in HSE06's gap passes into these energies. This capture is at the level (−1/−2), 4.22 eV above the valence-band top and 1.26 eV below the conduction-band bottom. That isn't among the levels above, since the state at a charge of −1 misses being stable by 0.47 eV where it comes nearest. In that state, with one unpaired electron and 59% of the atoms' spin on one Ga and two O, it has 7 O at 2.23 to 2.88 Å, where La had 7 O at 2.34 to 2.75 Å.", "The 4f electrons of Dy are held in the core, so any band edge, level or trapping that they would bring is left out. Much of the conduction-band bottom lies on La, whose 4f levels r²SCAN misplaces, so the defect's levels are less sure than usual.", "At a charge of −2, but for the move of the conduction-band bottom to HSE06's, electrons are bound hardly more deeply than in the perfect crystal, if at all, and may lie on the host. So that charge isn't counted. By this method a hole also traps itself in the perfect crystal, by 0.64 eV, so no more than the rest of its depth binds it to the defect. Whether a charge more negative than 0 is stable isn't known, since that turns on an energy that this method can't give.", "These numbers aren't settled, and are only for information. With the Fermi level at the valence-band top, the formation energy came out at 5.53 eV at a charge of −1 and 9.75 eV at −2. Counted from the valence-band top, the runs put the level (0/−2) at 4.69 eV.", "O₂ is taken as no richer than at 1000 K and 1 bar, and all else is at 0 K. With the Fermi level less than 0.57 eV above the valence-band top its energy is below zero, so it would form until it had pushed the Fermi level back.", "By this method, the last hole at a charge of +2 is bound hardly more deeply, if at all, than one that traps itself in the perfect crystal, which gains 0.64 eV with its self-interaction avoided. So it may belong or pass to the host, and that charge may not be stable. The charge +1 is stable by only 0.04 eV, which is within this method's error, so it may not be stable at all. An electron that might trap itself beside it wasn't sought. This Dy has no valence electron left to give once the defect's charge is 0, so at +2 the further holes are on the host's atoms. Only the nearest neighbours are listed, so longer bonds may be left out. HSE06 often makes so wide a gap too narrow, by a few tenths of an eV or, in the widest, by over 2 eV, so levels may lie further from one edge or both than is given, and one just inside the true gap may be missed. The edges' error also passes into the formation energies of charged states, and of those with a shallow or localised carrier."]}, "run_times": {"this_property": ["Our DFT code, r²SCAN single point (20 atoms, 32 k-points): 17 s on 4 vCPUs (AMD EPYC).", "Our DFT code, HSE06 single point with band energies (20 atoms, 16 k-points, bands at 1 k-point): 1.8 min on 16 vCPUs (AMD EPYC).", "Our DFT code, r²SCAN single point with band energies (20 atoms, 54 k-points, bands at 4 k-points): 24 s on 4 vCPUs (AMD EPYC).", "Our DFT code, r²SCAN DFPT Γ-point phonons, permittivity and Born charges with their ground state (20 atoms, 32 k-points, further k-points of its own for the field's response): 55 s on 16 vCPUs (AMD EPYC).", "pydefect, finite-size charge corrections, 26 runs: 2 to 4 s each on 4 vCPUs, summing to 66 s.", "Its runs, timed or not, include those on the perfect crystal, and any on an element, but not those behind its hull of competing phases."]}}